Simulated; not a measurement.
{"material": "amorphous SiO₂/largely crystalline HfO₂ with an oxide layer of 75% Zr and 25% Mg", "family": "dipole layers between amorphous silica and largely crystalline hafnia", "design": {"dopant": "Mg", "codopant": "Zr", "share": 75}, "added_cations_1e14_per_cm2": {"Mg": 1.81, "Zr": 5.44}, "method": "Learned potentials made this structure. NEP89 quenched the two films, and PET-MAD relaxed them, and then, with every mass set to 25 u, melted the middle of the stack at 5000 K, held it at 3200 K for 4.5 ps, cooled it to 1400 K in 9 ps and then to 100 K, and relaxed it. r²SCAN at 500 eV (PAW, Γ point, dipole correction) then relaxed it for up to 12 steps, towards 0.12 eV/Å. Atoms tagged 0 stayed where the potentials put them, and those tagged 2 moved as one body. The undoped stacks' and crystalline oxides' values were calculated beforehand in the DFT code, with the same PAW files. A threshold shift is the vacuum step of a blank, which is the same stack with a layer of HfO₂, less this stack's.", "check_against_measurements": "This method missed its check: for six elements, differences between mean shifts were 0.32 V off, where 0.25 was allowed and predicting no change gives 0.44. That supports a large change's direction, and not its size. The other quantities are unchecked. No measured shift was compared for Zr.", "limits": "There is no silicon channel, gate metal or fixed charge, and the layer was put at the interface by hand. The potentials have no explicit long-range electrostatics. PET-MAD's energies favour large dipoles more than r²SCAN's do, so it probably exaggerates differences between layers. The slab's free faces can set its gap. The melt's height is fixed by an assumed volume for each oxide, which the added thickness mostly repeats.", "note": "This is one small glass. Its step scatters from glass to glass by 0.6 to 1.2 V, depending on the layer, so only the mean of many is a prediction. A state's shares are as the DFT code divides it among the atoms, and another division would give other shares.", "zero_of_the_shifts": "The blank only adds HfO₂ to HfO₂, which should shift nothing, yet its vacuum step lies 0.26 ± 0.05 V from that of the stack with no layer, for an unknown cause. So the zero of these shifts is unsure by about that much, and those from the blank were mostly more negative than the measured ones. This layer's mean shift is negative from the blank and positive from the stack with no layer, so the calculation doesn't show which way it moves a threshold.", "threshold_shift_of_all_cells_V": {"mean": -0.092, "standard_error": 0.061, "cells": 128, "mean_from_the_stack_with_no_layer": 0.173}, "r2SCAN": {"vacuum_step_hafnia_less_silica_eV": -2.444, "slab_gap_eV": 3.803, "highest_filled_state_shares": {"Si": 0.01, "O": 0.92, "Hf": 0.01, "Zr": 0.06, "Mg": 0.01}, "lowest_empty_state_shares": {"Si": 0.0, "O": 0.4, "Hf": 0.58, "Zr": 0.02, "Mg": 0.0}, "threshold_shift_V": 0.971, "largest_force_left_eV_per_angstrom": 0.09, "dopants": {"Mg": {"effective_coordination_number": 3.7, "oxygen_bond_angstrom": 1.966, "share_of_its_oxygens_on_Si": 0.43, "share_of_its_oxygens_on_Hf": 0.29}, "Zr": {"effective_coordination_number": 4.7, "oxygen_bond_angstrom": 2.046, "share_of_its_oxygens_on_Si": 0.38, "share_of_its_oxygens_on_Hf": 0.62}}, "Si_O_Si_bridges": 42, "oxygens_on_one_Si": 12, "O_O_bonds": 0}, "structure_from_the_learned_potentials": {"cell_angstrom": [10.5, 10.5, 29.0], "elements": "Si Si O O O O O Si O O Si O O O Si O O O Si O O Si Si O O O O Si O O O O Si O Si O Si O Si O O O O O Si O Si Si Si O O Si Si O O O O O O Si O O O O O Si O Si Si O Si O O O O Hf O Hf Hf Hf O O O O O O Hf Hf Hf O O O Hf Hf Hf O O O O O Hf O O O O Hf Hf O O Hf O Hf O O O Hf Hf O O O Hf Hf O O Hf O Hf Hf O Hf O Hf O O O O O O O O O O O O O Zr O O O Zr Zr Mg O Mg O O O Zr O O O O O Zr Zr O", "tags": "0001110101000000110010010001101100011110110111111000000001011011000101102221221221121121121221121121222211112222121212121211112221221111111122221111111111111111111111", "positions_angstrom": [[7.484, 8.54, 6.236], [7.099, 0.85, 6.225], [1.597, 6.34, 5.894], [5.403, 0.189, 11.998], [6.365, 3.902, 14.184], [8.684, 9.68, 11.782], [4.735, 9.194, 8.903], [1.672, 7.766, 11.055], [6.748, 2.186, 5.358], [10.021, 2.907, 11.453], [2.865, 2.581, 6.361], [6.34, 3.605, 7.469], [8.898, 7.745, 6.283], [1.711, 3.65, 5.924], [1.023, 4.974, 6.535], [5.766, 0.5, 7.124], [5.361, 4.976, 12.088], [0.874, 4.929, 12.662], [5.43, 6.338, 6.0], [4.28, 2.982, 5.721], [6.081, 2.582, 11.123], [6.027, 9.98, 8.375], [9.657, 0.68, 8.055], [0.35, 0.534, 10.94], [5.428, 6.012, 7.615], [2.886, 7.628, 7.851], [1.308, 4.886, 8.137], [2.958, 1.81, 15.092], [1.765, 6.436, 10.144], [9.919, 5.189, 6.344], [6.54, 0.378, 9.626], [8.711, 4.588, 12.827], [6.574, 5.019, 8.251], [10.076, 2.051, 8.849], [5.82, 3.424, 5.928], [1.786, 2.634, 10.227], [5.542, 1.085, 10.704], [1.514, 1.838, 15.847], [1.776, 5.996, 13.527], [6.456, 7.503, 5.57], [4.085, 1.305, 10.013], [10.035, 5.198, 10.35], [7.07, 8.876, 7.784], [7.725, 7.238, 12.301], [5.486, 4.062, 10.77], [6.542, 4.834, 9.826], [10.034, 4.484, 11.852], [8.359, 8.575, 12.944], [9.874, 9.765, 10.686], [3.097, 2.569, 7.96], [2.08, 8.963, 5.764], [1.762, 10.338, 6.595], [2.645, 7.499, 6.246], [8.332, 1.097, 7.244], [2.472, 10.2, 8.039], [7.482, 9.965, 5.424], [10.321, 6.966, 8.294], [2.686, 8.793, 10.317], [4.007, 6.961, 5.557], [0.576, 5.843, 9.259], [1.919, 7.342, 12.578], [2.395, 1.121, 5.84], [9.381, 9.998, 9.146], [4.058, 3.906, 10.034], [0.201, 0.15, 6.924], [9.241, 6.435, 7.173], [7.943, 5.784, 7.864], [0.302, 2.039, 10.349], [3.154, 8.936, 8.772], [0.187, 8.392, 10.884], [3.232, 2.594, 9.548], [5.884, 4.93, 5.272], [5.541, 4.203, 21.712], [5.543, 7.703, 21.705], [8.068, 0.71, 21.906], [10.483, 0.69, 19.588], [8.066, 7.708, 21.903], [4.284, 0.703, 23.289], [5.438, 0.791, 19.583], [9.534, 4.205, 23.301], [2.814, 7.7, 21.896], [0.983, 6.392, 14.883], [3.899, 2.392, 16.427], [0.294, 0.716, 21.708], [9.409, 1.178, 14.359], [1.456, 5.962, 20.048], [4.286, 4.201, 23.294], [8.144, 2.556, 18.238], [10.429, 7.902, 19.722], [5.574, 2.455, 23.669], [4.31, 5.617, 19.02], [0.29, 4.203, 21.718], [9.534, 7.706, 23.29], [8.03, 5.838, 18.191], [2.582, 6.218, 18.241], [3.135, 2.449, 23.724], [9.352, 9.515, 19.662], [4.208, 2.576, 19.276], [0.326, 9.458, 23.652], [7.218, 9.159, 13.978], [1.703, 9.454, 22.185], [0.292, 7.702, 21.707], [2.818, 0.706, 21.898], [3.136, 9.451, 23.71], [0.926, 7.632, 17.973], [0.211, 4.216, 19.575], [5.495, 4.15, 19.62], [3.172, 7.354, 16.713], [8.385, 5.961, 23.722], [9.538, 0.707, 23.292], [5.545, 0.713, 21.71], [1.698, 2.453, 22.198], [8.957, 9.358, 16.211], [5.574, 9.454, 23.656], [1.765, 4.268, 18.036], [6.95, 5.956, 22.194], [2.396, 9.259, 17.884], [8.066, 4.206, 21.915], [9.439, 2.486, 19.88], [3.136, 5.956, 23.72], [5.457, 7.609, 19.508], [6.953, 9.458, 22.193], [6.648, 7.438, 17.879], [8.192, 2.758, 16.219], [7.281, 8.208, 15.945], [6.713, 2.42, 20.08], [4.283, 7.7, 23.284], [1.698, 5.95, 22.197], [8.387, 9.457, 23.721], [5.268, 0.745, 16.441], [0.325, 5.958, 23.668], [6.95, 2.457, 22.2], [4.034, 0.137, 18.155], [1.145, 9.457, 16.118], [6.196, 9.452, 19.985], [6.561, 1.115, 17.945], [6.675, 5.946, 20.069], [3.553, 8.039, 19.106], [1.47, 2.505, 19.968], [1.452, 9.422, 19.967], [8.386, 2.456, 23.728], [5.574, 5.955, 23.661], [0.326, 2.453, 23.671], [2.815, 4.202, 21.912], [5.617, 9.323, 16.071], [10.436, 7.824, 15.72], [6.297, 1.153, 14.797], [8.815, 6.764, 16.575], [3.67, 0.31, 15.052], [6.97, 5.648, 13.246], [7.781, 2.436, 14.422], [4.41, 4.031, 13.634], [1.463, 0.63, 18.143], [4.189, 7.008, 15.04], [3.232, 2.577, 13.763], [9.488, 1.087, 17.79], [4.371, 8.226, 13.6], [5.214, 9.843, 13.754], [9.374, 4.241, 18.062], [9.595, 8.158, 13.913], [6.374, 6.659, 14.918], [9.363, 6.186, 19.633], [3.248, 5.537, 14.034], [10.251, 0.559, 15.987], [2.54, 2.358, 18.06], [6.766, 4.21, 18.092]]}, "structure_after_r2SCAN": {"cell_angstrom": [10.5, 10.5, 29.0], "elements": "Si Si O O O O O Si O O Si O O O Si O O O Si O O Si Si O O O O Si O O O O Si O Si O Si O Si O O O O O Si O Si Si Si O O Si Si O O O O O O Si O O O O O Si O Si Si O Si O O O O Hf O Hf Hf Hf O O O O O O Hf Hf Hf O O O Hf Hf Hf O O O O O Hf O O O O Hf Hf O O Hf O Hf O O O Hf Hf O O O Hf Hf O O Hf O Hf Hf O Hf O Hf O O O O O O O O O O O O O Zr O O O Zr Zr Mg O Mg O O O Zr O O O O O Zr Zr O", "tags": "0001110101000000110010010001101100011110110111111000000001011011000101102221221221121121121221121121222211112222121212121211112221221111111122221111111111111111111111", "positions_angstrom": [[7.484, 8.54, 6.236], [7.099, 0.85, 6.225], [1.597, 6.34, 5.894], [5.402, 0.201, 11.919], [6.321, 4.063, 14.145], [8.694, 9.761, 11.725], [4.735, 9.194, 8.903], [1.665, 7.769, 11.052], [6.748, 2.186, 5.358], [10.008, 2.912, 11.449], [2.865, 2.581, 6.361], [6.34, 3.605, 7.469], [8.898, 7.745, 6.283], [1.711, 3.65, 5.924], [1.023, 4.974, 6.535], [5.766, 0.5, 7.124], [5.311, 5.063, 12.035], [0.803, 4.951, 12.703], [5.43, 6.338, 6.0], [4.28, 2.982, 5.721], [6.056, 2.631, 11.134], [6.027, 9.98, 8.375], [9.657, 0.68, 8.055], [0.394, 0.55, 10.914], [5.428, 6.012, 7.615], [2.886, 7.628, 7.851], [1.308, 4.886, 8.137], [2.959, 1.954, 14.93], [1.749, 6.428, 10.161], [9.919, 5.189, 6.344], [6.541, 0.426, 9.596], [8.644, 4.577, 12.792], [6.574, 5.019, 8.251], [10.076, 2.051, 8.849], [5.82, 3.424, 5.928], [1.777, 2.694, 10.226], [5.538, 1.137, 10.66], [1.542, 2.028, 15.731], [1.715, 6.028, 13.544], [6.456, 7.503, 5.57], [4.072, 1.351, 10.008], [10.018, 5.208, 10.349], [7.07, 8.876, 7.784], [7.737, 7.294, 12.176], [5.466, 4.108, 10.748], [6.561, 4.843, 9.827], [10.002, 4.489, 11.838], [8.34, 8.635, 12.839], [9.905, 9.793, 10.657], [3.097, 2.569, 7.96], [2.08, 8.963, 5.764], [1.762, 10.338, 6.595], [2.645, 7.499, 6.246], [8.332, 1.097, 7.244], [2.472, 10.2, 8.039], [7.482, 9.965, 5.424], [10.321, 6.966, 8.294], [2.685, 8.784, 10.317], [4.007, 6.961, 5.557], [0.571, 5.842, 9.253], [1.878, 7.358, 12.589], [2.395, 1.121, 5.84], [9.395, 9.992, 9.13], [4.053, 3.954, 9.996], [0.201, 0.15, 6.924], [9.241, 6.435, 7.173], [7.943, 5.784, 7.864], [0.308, 2.06, 10.337], [3.154, 8.936, 8.772], [0.188, 8.409, 10.882], [3.219, 2.635, 9.537], [5.884, 4.93, 5.272], [5.475, 4.429, 21.528], [5.477, 7.929, 21.522], [8.002, 0.936, 21.723], [10.462, 0.9, 19.407], [8.0, 7.934, 21.72], [4.218, 0.929, 23.106], [5.408, 1.011, 19.386], [9.468, 4.432, 23.118], [2.748, 7.926, 21.713], [0.939, 6.441, 14.906], [3.921, 2.604, 16.212], [0.228, 0.942, 21.524], [9.428, 1.369, 14.203], [1.424, 6.185, 19.862], [4.22, 4.427, 23.111], [8.127, 2.776, 18.055], [10.402, 8.128, 19.536], [5.508, 2.681, 23.486], [4.287, 5.837, 18.797], [0.224, 4.429, 21.535], [9.468, 7.932, 23.107], [7.986, 6.054, 18.063], [2.542, 6.431, 18.053], [3.069, 2.675, 23.54], [9.321, 9.733, 19.474], [4.179, 2.794, 19.058], [0.26, 9.684, 23.469], [7.194, 9.24, 13.847], [1.637, 9.68, 22.002], [0.226, 7.928, 21.524], [2.752, 0.932, 21.715], [3.07, 9.677, 23.527], [0.91, 7.856, 17.796], [0.185, 4.426, 19.387], [5.447, 4.363, 19.429], [3.16, 7.593, 16.55], [8.319, 6.187, 23.539], [9.472, 0.933, 23.109], [5.479, 0.939, 21.526], [1.632, 2.679, 22.014], [8.976, 9.561, 16.059], [5.508, 9.68, 23.473], [1.742, 4.478, 17.853], [6.884, 6.182, 22.011], [2.421, 9.477, 17.667], [8.0, 4.432, 21.732], [9.409, 2.705, 19.708], [3.07, 6.182, 23.537], [5.41, 7.826, 19.326], [6.887, 9.684, 22.01], [6.606, 7.649, 17.719], [8.182, 2.954, 16.043], [7.296, 8.386, 15.808], [6.666, 2.65, 19.908], [4.217, 7.927, 23.101], [1.632, 6.176, 22.014], [8.321, 9.683, 23.538], [5.327, 0.98, 16.24], [0.259, 6.184, 23.485], [6.884, 2.683, 22.016], [4.035, 0.353, 17.96], [1.152, 9.652, 15.933], [6.156, 9.669, 19.813], [6.565, 1.323, 17.785], [6.625, 6.164, 19.894], [3.504, 8.25, 18.943], [1.439, 2.722, 19.78], [1.409, 9.64, 19.813], [8.32, 2.682, 23.545], [5.508, 6.181, 23.478], [0.26, 2.679, 23.488], [2.749, 4.428, 21.729], [5.658, 9.545, 15.928], [10.452, 7.984, 15.624], [6.324, 1.327, 14.579], [8.817, 6.99, 16.493], [3.669, 0.453, 14.949], [6.923, 5.762, 13.166], [7.807, 2.646, 14.225], [4.386, 4.123, 13.585], [1.46, 0.823, 17.984], [4.185, 7.094, 14.933], [3.208, 2.658, 13.56], [9.486, 1.312, 17.624], [4.378, 8.281, 13.481], [5.177, 9.919, 13.671], [9.341, 4.471, 17.9], [9.551, 8.213, 13.836], [6.39, 6.792, 14.834], [9.322, 6.416, 19.49], [3.197, 5.583, 14.047], [10.235, 0.739, 15.825], [2.51, 2.557, 17.839], [6.728, 4.423, 17.92]]}, "run_times": ["melt and quench of 2 cells with the learned potential PET-MAD, 64 runs (166 atoms): 2,265 to 5,915 s each on 4 vCPUs (AMD EPYC, Intel Xeon).", "r²SCAN relaxation, 128 runs (166 atoms): 116 to 1,186 s each on 16 vCPUs (AMD EPYC, Intel Xeon).", "HSE06 single point, 4 runs (166 atoms): 663 to 795 s each on 16 vCPUs (AMD EPYC, Intel Xeon)."]}